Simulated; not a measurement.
{"material": "amorphous Ga₃₂Sn₃₀Zn₂₁Zr₁₇ oxide", "nominal_atomic_percent": {"Ga": 12.17, "O": 61.98, "Sn": 11.41, "Zn": 7.98, "Zr": 6.46}, "how_its_cells_were_made": "The learned potential PET-MAD-S 1.6 cooled 6 melts of about 100 atoms (starting temperature 3100 to 3800 K) at 68 to 84 K/ps, with its pressure corrected to DFT's, to 45% of their starting temperature, and then to 300 K in a few ps. VASP, in r²SCAN+rVV10 without spin, then relaxed each glass's atoms and volume at 0 K. Springs kept the hot anions from pairing. So fast a quench leaves more disorder than a real glass has, and the composition may really crystallise or unmix.", "cell": "Number 3 of 6. One cell's values scatter about the glass's.", "atoms_in_the_cell": {"Ga": 12, "O": 62, "Sn": 12, "Zn": 8, "Zr": 6}, "structure": {"method": "A learned potential's quench, last relaxed in r²SCAN+rVV10 by our DFT code.", "cubic_cell_side_angstrom": 10.91, "positions_angstrom": {"Ga": [[2.24, 6.68, 5.4], [3.02, 1.59, 9.17], [8.75, 2.1, 8.29], [0.33, 1.32, 10.34], [8.92, 9.47, 7.58], [2.33, 6.35, 8.78], [1.58, 9.65, 4.1], [10.56, 10.65, 1.93], [5.42, 6.09, 7.46], [9.62, 10.57, 4.81], [6.51, 10.74, 5.83], [10.71, 6.24, 10.62]], "O": [[4.15, 5.67, 8.75], [10.45, 0.7, 3.55], [2.56, 7.79, 9.96], [3.73, 7.41, 1.7], [2.5, 0.15, 4.85], [1.66, 4.07, 2.52], [4.8, 6.69, 5.84], [8.62, 3.78, 9.13], [2.33, 1.29, 7.39], [8.9, 6.28, 9.97], [6.95, 7.88, 1.03], [6.07, 1.17, 2.65], [7.03, 6.77, 7.99], [0.55, 6.21, 4.63], [8.65, 8.33, 6.18], [8.1, 9.11, 9.47], [8.45, 2.52, 1.48], [5.2, 1.09, 6.06], [10.8, 9.06, 4.64], [9.12, 5.52, 6.22], [9.91, 0.12, 0.18], [3.89, 1.77, 0.03], [6.94, 3.73, 4.25], [4.75, 3.92, 2.81], [2.74, 8.27, 4.48], [7.23, 10.31, 7.42], [4.44, 10.87, 8.62], [9.98, 3.81, 3.85], [4.38, 2.83, 8.65], [5.48, 8.58, 9.71], [0.98, 5.47, 9.57], [1.23, 9.68, 2.24], [7.5, 4.95, 1.91], [2.29, 9.52, 7.33], [10.42, 1.43, 8.68], [5.52, 6.32, 3.34], [1.63, 0.07, 9.66], [3.79, 3.29, 5.4], [8.41, 2.38, 6.53], [9.97, 10.9, 6.56], [0.5, 1.74, 1.29], [4.97, 9.64, 2.72], [1.44, 6.52, 1.96], [3.42, 9.81, 0.53], [3.41, 4.46, 0.48], [9.22, 6.6, 3.4], [10.08, 4.96, 0.98], [1.82, 6.65, 7.09], [6.38, 10.74, 0.48], [6.42, 5.49, 10.32], [7.53, 1.18, 9.35], [6.04, 4.48, 6.66], [7.78, 10.87, 4.52], [1.65, 2.67, 10.04], [3.08, 1.56, 2.48], [6.35, 3.17, 0.28], [8.92, 9.79, 2.21], [10.54, 9.26, 8.45], [0.0, 7.99, 0.33], [3.17, 5.61, 4.25], [6.95, 8.38, 3.79], [5.08, 9.5, 5.69]], "Sn": [[6.35, 10.41, 9.28], [7.36, 6.78, 2.64], [9.89, 7.25, 5.22], [0.73, 10.83, 7.77], [7.12, 7.37, 9.91], [3.63, 10.78, 6.56], [1.96, 8.25, 0.94], [8.6, 3.85, 5.3], [6.54, 3.11, 2.32], [8.16, 4.4, 0.08], [0.03, 5.34, 2.81], [2.25, 2.78, 1.06]], "Zn": [[5.03, 2.8, 6.89], [10.07, 2.36, 2.58], [8.51, 5.46, 8.07], [3.05, 1.99, 4.32], [9.9, 9.26, 10.27], [8.05, 1.04, 0.28], [3.11, 9.49, 9.3], [4.98, 8.49, 0.72]], "Zr": [[4.85, 4.1, 10.08], [4.41, 0.41, 1.48], [4.81, 8.12, 4.22], [3.36, 5.51, 2.27], [5.03, 4.74, 4.82], [7.09, 10.12, 2.66]]}}, "density": {"method": "The volume that VASP's r²SCAN+rVV10 gave after the learned potential's quench.", "known_error": "It was 4% from the measured density (root mean square) in 45 oxide glasses and dense films.", "g_per_cm3": 5.53}, "thermal_conductivity": {"method": "Calculated by the harmonic theory of Allen and Feldman, in r²SCAN+rVV10 without spin, by our plane-wave PAW DFT code. That relaxed the cell's atoms again at its volume, to 0.003 eV/Å, and found its force constants by perturbation theory, at 500 eV and Γ. They were interpolated to 4×4×4 wavevectors, with the long-ranged forces of the Born charges. A mode's diffusivity sums its couplings to the others by the heat flux, and we gave that sum's delta function a Gaussian's standard deviation of 1.1 meV, which is four spacings of the lower half of the modes. The modes have Bose–Einstein statistics, and the structure is frozen at every temperature. Anharmonicity, the long free paths of sound waves, any electrons' heat and a film's interfaces are left out.", "known_error": "It usually reads low, and it failed its check on films. For about 55 bulk oxide glasses at room temperature, it gave a median 0.8 of the measured value, and 0.65 to 1.1 for eight in ten. About a quarter of those were measured as diffusivities, which we multiplied by our own heat capacities. For 19 oxide and nitride films the median was 0.8 too, but that range was 0.5 to 1.6, and it predicted the changes between one laboratory's films no better than assuming none. In–Zn and In–Ga–Zn oxides read 0.45 to 0.75, and no oxide of Hf or Zr could be checked. Other temperatures are nearly unchecked, and the cold values can be much lower still, as Si₃N₄'s was at 100 K.", "at_300_k_w_per_m_k": 0.811, "along_x_y_and_z_at_300_k_w_per_m_k": [0.838, 0.746, 0.848], "by_temperature_w_per_m_k": {"100 K": 0.446, "150 K": 0.592, "200 K": 0.692, "250 K": 0.762, "300 K": 0.811, "400 K": 0.871, "500 K": 0.904, "600 K": 0.923}}, "dielectric_response": {"method": "Perturbation theory in r²SCAN+rVV10 by our DFT code, on a shifted 2×2×2 mesh, with the ions' part from the harmonic modes at Γ. One soft mode can dominate that part in a cell.", "known_error": "These weren't themselves checked against measurements. In 356 oxide cells both constants were a median 2% above those of a method in VASP, whose static constant erred by about 25% against measured oxides. That one was 1.6 to 1.8 times too high for five of nine films with much La or Zr, and only 0.4 to 0.6 of the four highest measured constants, those of Nb₂O₅, SrTa₂O₆, LaLuO₃ and a bismuth borate.", "electronic_dielectric_constant": 3.9, "static_dielectric_constant": 13.5, "mean_born_charges_e": {"Ga": 2.99, "O": -2.09, "Sn": 3.98, "Zn": 2.13, "Zr": 4.82}}, "run_times": ["r²SCAN+rVV10 relaxation, perturbation theory with a field and Allen–Feldman sums in our DFT code (100 atoms): 613 s on 16 vCPUs (AMD EPYC)."]}